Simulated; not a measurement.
{"formula": "Ca3Ni6Ge2", "space_group": "Im-3m", "property": "Bader charges", "method": {"name": "r²SCAN, with Bader's analysis of the density", "program": "our DFT code", "known_error": "In our tests on over 100 crystals, our DFT code's and VASP's mean charges of an element differed by 0.01 e in the median, and by about 0.3 e at most, in perchlorates, where our DFT code's match a calculation with all the electrons."}, "notes": ["A Bader charge is not an oxidation state: in a salt it's usually smaller, and in an alloy it also counts how the atoms share the space.", "Our own script averages the atoms' charges, and gives any maximum of the density on a bond between two like atoms of a non-metal or metalloid to those atoms.", "Electrons between the atoms, as in an electride, count as an atom's unless the density has a maximum there."], "caution": "The crystal's structure or ground state is in some doubt; see the notes after the results.", "values": {"mean_charges_e": {"Ca": 1.26, "Ni": -0.44, "Ge": -0.48}, "mean_basin_volumes_Å3": {"Ca": 13.6, "Ni": 15.0, "Ge": 19.9}, "electrons_outside_the_atoms_per_formula_unit": 0.2}, "structure": {"cell": {"a": 8.86}, "sites": [["Ca", "12e", 0.2935, 0, 0], ["Ni", "24h", 0, 0.3274, 0.3274], ["Ge", "8c", 0.25, 0.25, 0.25]], "relaxed_in": "r²SCAN", "starting_structure": "a calculated one from the Alexandria database"}, "ground_state": {"method": "r²SCAN", "program": "our DFT code", "energy_above_hull_meV_per_atom": 45, "magnetic_order": "ferromagnetic", "kind_of_order_is_decided_in_this_method": false}, "notes_on_the_results": {"notes": ["The density has maxima away from the nuclei, whose 0.20 electrons per formula unit belong to no atom.", "The basins leave out 2% of the cell, where the density is under 0.001 electrons per bohr³ or belongs to no atom.", "The remaining notes are on the crystal's structure and ground state.", "The magnetic order is undecided, since a rougher run with opposed spins, which are slight within the atomic spheres, ended near or below parallel spins and wasn't followed up. DFT often gives a metal weak moments that the real one lacks, so this one's may not be real."]}, "run_times": {"this_property": ["Our DFT code, r²SCAN single point with Bader charges (22 atoms, 7×7×7 k-mesh, spin-polarised): 84 s on 16 vCPUs (Intel Xeon)."]}}